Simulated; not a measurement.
{"formula": "TiPd2", "space_group": "I4/mmm", "property": "relaxed structure and formation energy", "method": {"name": "r²SCAN", "program": "dft", "known_error": "On alloys and other crystals with few anions or none in our tests, it missed measured formation enthalpies by 0.05 eV per atom and volumes by 1.5% on average."}, "notes": ["A learned potential took the relaxation's first steps, and DFT finished it. No distortion of lower symmetry was looked for, except any that an order of spins or orbitals brings, so the crystal may be unstable against one.", "The hull is built from a list of measured and predicted phases of these elements, in the same method. Most of those were relaxed by a learned potential and then loosely by DFT, which in a few left the potential's cell as it was.", "In our tests the cohesive energies of 22 transition metals missed by 0.4 eV per atom on average, and a compound carries its elements' errors in proportion.", "The states at the Fermi level are averaged over about 0.1 eV."], "caution": "Some of these results are doubtful; see the notes after them.", "structure": {"cell": {"a": 3.244, "c": 8.681}, "sites": [["Ti", "2a", 0, 0, 0], ["Pd", "4e", 0, 0, 0.3429]], "relaxed_in": "r²SCAN", "before_relaxation": {"source": "a calculated one from the Materials Project", "space_group": "I4/mmm", "cell": {"a": 3.275, "c": 8.776}, "sites": [["Ti", "2a", 0, 0, 0], ["Pd", "4e", 0, 0, 0.3431]]}}, "values": {"formation_energy_eV_per_atom": -0.645, "energy_above_hull_meV_per_atom": 0, "cohesive_energy_eV_per_atom": 4.94, "band_gap_eV": 0.0, "states_at_fermi_level_per_eV_per_atom": 0.65, "unenhanced_sommerfeld_coefficient_mJ_per_K2_per_mol_of_atoms": 1.54, "density_g_per_cm3": 9.48, "volume_Å3_per_atom": 15.23, "magnetic_order": "none", "dimensions_of_bonding": 3, "is_polar": false, "nearest_neighbours_Å": {"Ti–Pd": 2.67}, "neighbours": {"Ti": "10 Pd (8 at 2.67 and 2 at 2.98 Å) and 4 Ti at 3.24 Å", "Pd": "5 Ti (4 at 2.67 and 1 at 2.98 Å) and 5 Pd (1 at 2.73 and 4 at 2.80 Å)"}, "lowest_mixture_of_other_formulas": [{"formula": "Ti3Pd5", "space_group": "P4/mmm", "share_of_atoms": 0.667, "formation_energy_eV_per_atom": -0.63, "structure_is_from": "the Materials Project"}, {"formula": "TiPd3", "space_group": "P6_3/mmc", "share_of_atoms": 0.333, "formation_energy_eV_per_atom": -0.658, "structure_is_from": "the Materials Project"}], "energy_above_that_mixture_meV_per_atom": -6}, "notes_on_the_results": {"notes": ["In a separate calculation of its elastic constants at 0 K, a strain lowered the structure's energy, so it came out mechanically unstable. These values are for it undistorted.", "The formation energy is relative to ω-Ti (lower in r²SCAN than its usual form) and fcc Pd (ferromagnetic in r²SCAN, unlike the real metal; the moments lower it by about 10 meV per atom).", "Another structure of this formula, one from the Materials Project in space group Immm, lies 4 meV per atom below the crystal, which counts as a tie, and has nearly the same volume.", "The relaxed crystal is itself among the listed phases, one from the Materials Project, and the Materials Project or the COD lists a sample in its space group.", "No lower state came from starting with parallel or opposed spins."]}, "run_times": {"relaxation_and_ground_state": ["r²SCAN single point, 9 runs: from 3 s (3 atoms, 784 k-points, light settings) to 77 s (6 atoms, 400 k-points, spin-polarised, light settings) on 4 vCPUs (Intel Xeon), summing to 3.4 min.", "r²SCAN relaxation (3 atoms, 864 k-points, 7 steps): 22 s on 4 vCPUs (Intel Xeon).", "r²SCAN relaxation (3 atoms, 4,608 k-points, 8 steps): 22 s on 16 vCPUs (Intel Xeon).", "r²SCAN single point with band energies (3 atoms, 972 k-points, bands at 387 k-points): 8 s on 4 vCPUs (Intel Xeon).", "Together these used 21 vCPU-minutes."]}}